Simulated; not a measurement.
{"material": "amorphous SiO₂/largely crystalline HfO₂ with an oxide layer of 75% Sm and 25% Al", "family": "dipole layers between amorphous silica and largely crystalline hafnia", "design": {"dopant": "Sm", "codopant": "Al", "share": 25}, "added_cations_1e14_per_cm2": {"Al": 1.81, "Sm": 5.44}, "method": "Learned potentials made this structure. NEP89 quenched the two films, and PET-MAD relaxed them, and then, with every mass set to 25 u, melted the middle of the stack at 5000 K, held it at 3200 K for 4.5 ps, cooled it to 1400 K in 9 ps and then to 100 K, and relaxed it. r²SCAN in our DFT code at 500 eV (PAW, Γ point, dipole correction) then relaxed it for up to 12 steps, towards 0.12 eV/Å. Atoms tagged 0 stayed where the potentials put them, and those tagged 2 moved as one body. The undoped stacks' and crystalline oxides' values were calculated beforehand in our DFT code, with the same PAW files. A threshold shift is the vacuum step of a blank, which is the same stack with a layer of HfO₂, less this stack's. The learned potential is poor for open 4f shells, so it melted Y in place of Sm, and only the DFT relaxation tells the two apart. There Sm is trivalent, with its 4f electrons held in the core, so their levels are left out of the gap.", "check_against_measurements": "This method missed its check: for six elements, differences between mean shifts were 0.32 V off, where 0.25 was allowed and predicting no change gives 0.44. That supports a large change's direction, and not its size. The other quantities are unchecked. Measured with Al alone, in other stacks: +40 mV for each 10¹⁴/cm² (Suarez-Segovia et al., IEEE Electron Device Letters), and +0.12 V for 0.56 nm of its oxide (Zheng et al., IEEE Transactions on Electron Devices, 2022). No measured shift was compared for Sm.", "limits": "There is no silicon channel, gate metal or fixed charge, and the layer was put at the interface by hand. The potentials have no explicit long-range electrostatics. PET-MAD's energies favour large dipoles more than r²SCAN's do, so it probably exaggerates differences between layers. The slab's free faces can set its gap. The melt's height is fixed by an assumed volume for each oxide, which the added thickness mostly repeats.", "note": "This is one small glass. Its step scatters from glass to glass by 0.6 to 1.2 V, depending on the layer, so only the mean of many is a prediction. A state's shares are as our DFT code divides it among the atoms, and another division would give other shares.", "caution": "Some of these results are doubtful; see the notes after them.", "zero_of_the_shifts": "The blank only adds HfO₂ to HfO₂, which should shift nothing, yet its vacuum step lies 0.26 ± 0.05 V from that of the stack with no layer, for an unknown cause. So the zero of these shifts is unsure by about that much, and those from the blank were mostly more negative than the measured ones.", "threshold_shift_of_all_cells_V": {"mean": -0.41, "standard_error": 0.08, "cells": 128, "mean_from_the_stack_with_no_layer": -0.145}, "r2SCAN": {"vacuum_step_hafnia_less_silica_eV": -2.019, "slab_gap_eV": 3.617, "highest_filled_state_shares": {"O": 0.95, "Si": 0.03, "Hf": 0.0, "Sm": 0.02, "Al": 0.0}, "lowest_empty_state_shares": {"O": 0.46, "Si": 0.0, "Hf": 0.54, "Sm": 0.0, "Al": 0.0}, "threshold_shift_V": 0.344, "largest_force_left_eV_per_angstrom": 0.102, "dopants": {"Al": {"effective_coordination_number": 4.44, "oxygen_bond_angstrom": 1.802, "share_of_its_oxygens_on_Si": 0.56, "share_of_its_oxygens_on_Hf": 0.44}, "Sm": {"effective_coordination_number": 5.34, "oxygen_bond_angstrom": 2.318, "share_of_its_oxygens_on_Si": 0.69, "share_of_its_oxygens_on_Hf": 0.38}}, "Si_O_Si_bridges": 39, "oxygens_on_one_Si": 18, "O_O_bonds": 0}, "structure_from_the_learned_potentials": {"cell_angstrom": [10.5, 10.5, 29.0], "elements": "O O O Si O O O Si Si Si O O O O Si O O O O O O O O O O Si Si O O O Si Si O Si O O Si O O O Si Si Si O Si O O Si O O O O O O O O Si O Si O O Si Si O Si O Si Si O Si O O O Hf O O Hf O O Hf O O O Hf O O Hf Hf Hf O O Hf Hf O O O Hf Hf O O O O O O O Hf O Hf Hf Hf O O O O O O O Hf O O Hf O O Hf O Hf O O O Hf Hf O Hf O O O O O O O O Hf Hf O O O O O Sm Sm O O O Al Sm Sm Al Sm O O O O Sm O", "tags": "10011101101011011000001010011010111000100000101001110010001011000011011122122111111212222111221121222212211112121222111122112111111121211222212111111111111111111111", "positions_angstrom": [[0.297, 10.296, 11.115], [8.244, 7.063, 5.053], [1.873, 1.411, 6.873], [6.531, 4.435, 13.479], [7.469, 5.391, 14.355], [2.36, 6.2, 10.018], [1.326, 9.439, 7.142], [6.981, 6.067, 10.965], [0.154, 3.096, 9.241], [7.905, 9.722, 8.349], [8.214, 0.897, 11.084], [9.821, 8.393, 6.332], [8.251, 9.257, 12.348], [1.27, 7.004, 14.413], [4.308, 3.884, 6.262], [2.485, 1.21, 11.393], [6.541, 4.757, 11.884], [9.495, 9.501, 8.678], [7.973, 9.884, 5.138], [5.726, 4.216, 5.538], [7.394, 2.097, 5.406], [3.8, 10.243, 7.367], [1.943, 4.553, 12.158], [7.485, 3.846, 7.455], [7.449, 5.642, 9.454], [7.238, 3.66, 5.842], [0.405, 1.994, 6.622], [1.764, 3.4, 9.129], [8.212, 6.705, 11.866], [1.698, 5.361, 7.609], [7.273, 10.053, 11.239], [2.68, 9.256, 7.99], [3.907, 4.126, 10.418], [1.968, 10.239, 11.054], [10.433, 2.359, 10.684], [7.784, 0.582, 7.468], [1.443, 4.853, 6.078], [3.001, 4.612, 5.568], [3.955, 7.877, 14.386], [8.394, 4.509, 5.064], [8.338, 4.94, 8.313], [3.43, 1.327, 7.262], [1.965, 6.646, 8.548], [0.536, 7.417, 8.605], [8.038, 7.766, 13.068], [4.382, 4.26, 7.866], [9.603, 4.313, 9.187], [0.031, 8.687, 7.734], [7.431, 8.528, 7.31], [2.426, 9.647, 9.575], [2.522, 9.2, 12.212], [5.923, 10.233, 12.051], [0.649, 3.451, 5.985], [0.347, 5.81, 5.275], [7.064, 9.59, 9.703], [4.195, 2.248, 6.175], [9.213, 5.822, 5.59], [9.158, 5.789, 7.217], [5.04, 0.284, 16.504], [9.852, 1.128, 5.742], [3.782, 6.217, 12.201], [10.407, 7.384, 15.204], [8.248, 0.815, 5.914], [3.086, 7.684, 7.929], [8.273, 8.459, 5.895], [10.147, 2.132, 8.017], [3.001, 5.265, 11.168], [3.443, 3.453, 9.034], [3.798, 1.894, 8.734], [9.796, 1.038, 11.438], [9.142, 7.623, 14.221], [5.882, 7.209, 10.846], [9.289, 1.063, 21.671], [5.366, 9.9, 22.372], [2.227, 7.225, 17.885], [4.092, 2.757, 23.569], [5.565, 6.22, 22.059], [6.324, 3.65, 16.738], [9.64, 7.952, 21.351], [2.377, 3.993, 19.832], [0.304, 8.861, 15.822], [9.735, 6.032, 19.87], [0.289, 2.686, 16.411], [2.985, 7.782, 23.315], [8.746, 4.089, 18.248], [1.197, 4.433, 21.876], [5.459, 2.687, 22.029], [7.919, 1.02, 23.207], [0.528, 6.429, 21.859], [1.889, 0.859, 14.373], [7.456, 6.521, 18.523], [8.02, 4.926, 19.875], [2.745, 4.436, 23.178], [3.546, 9.737, 23.764], [9.003, 3.886, 21.344], [7.435, 6.717, 21.044], [0.127, 2.631, 22.136], [7.21, 0.556, 19.441], [6.164, 8.168, 22.861], [7.014, 6.008, 23.556], [3.951, 4.34, 21.533], [6.479, 4.406, 21.652], [6.327, 2.603, 19.755], [8.879, 9.541, 23.169], [1.291, 8.378, 22.406], [0.542, 6.333, 18.163], [5.66, 0.859, 17.928], [2.637, 0.181, 18.69], [8.533, 8.017, 19.584], [8.14, 7.642, 22.73], [3.21, 2.075, 19.086], [9.288, 2.69, 23.688], [9.18, 9.938, 19.919], [1.614, 2.766, 23.741], [1.715, 6.191, 23.62], [1.269, 0.774, 22.2], [1.846, 9.424, 20.007], [5.848, 8.042, 18.166], [5.645, 1.117, 15.243], [7.599, 9.246, 18.071], [10.376, 9.87, 21.607], [4.019, 7.81, 21.657], [8.731, 1.268, 18.245], [5.01, 3.003, 18.202], [6.303, 0.077, 23.946], [2.102, 2.058, 15.903], [6.496, 9.311, 20.304], [0.727, 2.569, 20.088], [4.118, 9.205, 18.632], [3.114, 7.723, 19.644], [10.224, 2.66, 18.25], [5.917, 6.819, 16.491], [8.051, 4.334, 23.054], [9.991, 8.121, 18.23], [6.582, 0.959, 21.642], [1.849, 6.194, 20.25], [4.998, 4.385, 14.186], [6.813, 2.772, 23.537], [9.444, 6.066, 23.066], [3.969, 0.961, 21.693], [4.17, 6.048, 23.578], [9.57, 10.003, 17.285], [2.844, 1.156, 23.34], [3.977, 4.514, 18.823], [6.882, 2.883, 13.937], [1.129, 4.385, 18.311], [3.99, 2.781, 16.375], [8.636, 0.046, 15.679], [2.147, 9.19, 14.481], [4.647, 8.296, 12.16], [10.013, 6.246, 16.328], [4.965, 6.894, 19.546], [5.509, 9.246, 16.296], [5.522, 7.876, 15.163], [7.784, 0.861, 13.981], [1.457, 2.462, 12.765], [5.468, 2.955, 15.287], [2.917, 5.496, 14.076], [3.371, 0.254, 16.614], [6.533, 7.938, 13.723], [9.838, 1.47, 12.997], [2.152, 3.521, 14.577], [7.677, 5.37, 16.486], [0.885, 0.576, 17.76]]}, "structure_after_r2SCAN": {"cell_angstrom": [10.5, 10.5, 29.0], "elements": "O O O Si O O O Si Si Si O O O O Si O O O O O O O O O O Si Si O O O Si Si O Si O O Si O O O Si Si Si O Si O O Si O O O O O O O O Si O Si O O Si Si O Si O Si Si O Si O O O Hf O O Hf O O Hf O O O Hf O O Hf Hf Hf O O Hf Hf O O O Hf Hf O O O O O O O Hf O Hf Hf Hf O O O O O O O Hf O O Hf O O Hf O Hf O O O Hf Hf O Hf O O O O O O O O Hf Hf O O O O O Sm Sm O O O Al Sm Sm Al Sm O O O O Sm O", "tags": "10011101101011011000001010011010111000100000101001110010001011000011011122122111111212222111221121222212211112121222111122112111111121211222212111111111111111111111", "positions_angstrom": [[0.378, 10.335, 11.041], [8.244, 7.063, 5.053], [1.873, 1.411, 6.873], [6.628, 4.464, 13.432], [7.564, 5.471, 14.247], [2.383, 6.218, 10.012], [1.326, 9.439, 7.142], [7.074, 6.086, 10.952], [0.169, 3.119, 9.215], [7.905, 9.722, 8.349], [8.322, 0.893, 10.923], [9.821, 8.393, 6.332], [8.396, 9.223, 12.202], [1.387, 7.142, 14.388], [4.308, 3.884, 6.262], [2.567, 1.252, 11.352], [6.596, 4.773, 11.838], [9.495, 9.501, 8.678], [7.973, 9.884, 5.138], [5.726, 4.216, 5.538], [7.394, 2.097, 5.406], [3.8, 10.243, 7.367], [1.998, 4.686, 12.183], [7.485, 3.846, 7.455], [7.462, 5.658, 9.434], [7.238, 3.66, 5.842], [0.405, 1.994, 6.622], [1.775, 3.416, 9.103], [8.343, 6.666, 11.838], [1.698, 5.361, 7.609], [7.388, 10.078, 11.181], [2.68, 9.256, 7.99], [3.909, 4.123, 10.418], [2.037, 10.281, 11.04], [10.481, 2.406, 10.67], [7.784, 0.582, 7.468], [1.443, 4.853, 6.078], [3.001, 4.612, 5.568], [4.14, 7.918, 14.367], [8.394, 4.509, 5.064], [8.338, 4.94, 8.313], [3.43, 1.327, 7.262], [1.965, 6.646, 8.548], [0.536, 7.417, 8.605], [8.175, 7.774, 12.998], [4.382, 4.26, 7.866], [9.61, 4.324, 9.181], [0.031, 8.687, 7.734], [7.431, 8.528, 7.31], [2.489, 9.642, 9.583], [2.566, 9.286, 12.24], [6.124, 10.354, 12.106], [0.649, 3.451, 5.985], [0.347, 5.81, 5.275], [7.03, 9.603, 9.682], [4.195, 2.248, 6.175], [9.213, 5.822, 5.59], [9.158, 5.789, 7.217], [5.151, 0.317, 16.468], [9.852, 1.128, 5.742], [3.925, 6.257, 12.129], [10.522, 7.474, 15.17], [8.248, 0.815, 5.914], [3.086, 7.684, 7.929], [8.273, 8.459, 5.895], [10.147, 2.132, 8.017], [3.065, 5.314, 11.156], [3.451, 3.452, 9.031], [3.798, 1.894, 8.734], [9.865, 1.054, 11.369], [9.263, 7.661, 14.176], [6.046, 7.284, 10.834], [9.506, 1.12, 21.648], [5.583, 9.956, 22.349], [2.407, 7.294, 17.848], [4.309, 2.814, 23.547], [5.782, 6.277, 22.037], [6.461, 3.645, 16.706], [9.858, 8.008, 21.326], [2.547, 4.057, 19.792], [0.367, 8.937, 15.83], [9.932, 6.092, 19.846], [0.349, 2.765, 16.415], [3.202, 7.839, 23.293], [8.896, 4.123, 18.265], [1.414, 4.49, 21.854], [5.676, 2.744, 22.006], [8.136, 1.077, 23.185], [0.744, 6.486, 21.836], [1.919, 0.992, 14.399], [7.634, 6.587, 18.509], [8.221, 5.011, 19.866], [2.962, 4.492, 23.156], [3.763, 9.794, 23.742], [9.213, 3.95, 21.326], [7.641, 6.784, 21.029], [0.344, 2.688, 22.114], [7.335, 0.617, 19.42], [6.381, 8.225, 22.838], [7.231, 6.064, 23.534], [4.168, 4.397, 21.511], [6.696, 4.462, 21.63], [6.426, 2.616, 19.754], [9.096, 9.598, 23.147], [1.508, 8.434, 22.384], [0.724, 6.404, 18.132], [5.779, 0.898, 17.88], [2.782, 0.231, 18.648], [8.723, 8.082, 19.572], [8.357, 7.698, 22.708], [3.347, 2.126, 19.041], [9.505, 2.747, 23.666], [9.341, 9.994, 19.918], [1.831, 2.822, 23.719], [1.932, 6.248, 23.598], [1.486, 0.831, 22.178], [2.006, 9.483, 19.98], [6.024, 8.087, 18.118], [5.697, 1.154, 15.188], [7.756, 9.304, 18.068], [10.593, 9.927, 21.585], [4.236, 7.867, 21.635], [8.866, 1.326, 18.263], [5.145, 3.036, 18.169], [6.52, 0.134, 23.924], [2.186, 2.171, 15.911], [6.641, 9.379, 20.299], [0.918, 2.626, 20.08], [4.278, 9.257, 18.589], [3.31, 7.786, 19.62], [10.367, 2.702, 18.262], [6.085, 6.87, 16.45], [8.268, 4.39, 23.032], [10.163, 8.178, 18.219], [6.799, 1.015, 21.62], [2.037, 6.258, 20.211], [5.117, 4.404, 14.166], [7.03, 2.829, 23.515], [9.661, 6.123, 23.044], [4.186, 1.017, 21.671], [4.387, 6.105, 23.556], [9.69, 10.064, 17.273], [3.061, 1.213, 23.317], [4.138, 4.568, 18.779], [7.005, 2.934, 13.919], [1.289, 4.443, 18.281], [4.109, 2.823, 16.358], [8.703, 0.066, 15.71], [2.317, 9.316, 14.581], [4.735, 8.412, 12.102], [10.2, 6.318, 16.298], [5.14, 6.95, 19.499], [5.671, 9.297, 16.256], [5.705, 7.929, 15.125], [7.799, 0.812, 13.916], [1.476, 2.553, 12.741], [5.579, 2.988, 15.257], [3.057, 5.608, 14.104], [3.482, 0.263, 16.554], [6.704, 8.038, 13.689], [9.857, 1.445, 12.935], [2.216, 3.626, 14.626], [7.873, 5.383, 16.425], [1.026, 0.655, 17.742]]}, "notes_on_the_results": {"known_limit": "Where our DFT code holds a lanthanide's 4f shell in the core, it uses pslibrary's PAW files with an added f projector. That projector was set by agreement with VASP, so a repeat in VASP isn't wholly independent. "}, "run_times": ["melt and quench of 2 cells with the learned potential PET-MAD, 64 runs (164 atoms): 2,030 to 4,439 s each on 4 vCPUs (AMD EPYC, Intel Xeon).", "r²SCAN relaxation in our DFT code, 128 runs (164 atoms): 111 to 1,265 s each on 16 vCPUs (AMD EPYC, Intel Xeon).", "HSE06 single point in our DFT code, 4 runs (164 atoms): 467 to 897 s each on 16 vCPUs (AMD EPYC, Intel Xeon)."]}